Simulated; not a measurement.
{"formula": "Cs2SiF6", "space_group": "Fm-3m", "property": "spin–orbit splittings at the band edges", "method": {"name": "r²SCAN with spin–orbit coupling", "program": "our DFT code", "known_error": "In our tests on 11 semiconductors with no atom heavier than tellurium, r²SCAN's split-off energies were typically 5% under the measured ones (in Carrier and Wei, arXiv:cond-mat/0403409), while its gaps are usually too narrow, and its spin splittings have had only one test against measurement (Sakano et al., arXiv:1205.3005)."}, "notes": ["The bands, and so the gap, were made self-consistent with spin–orbit coupling, with no atom moved.", "The crystal has an inversion, which with time reversal keeps every level twofold, so no band's spins are split.", "The remaining notes are on the crystal's structure and ground state.", "The gap of a halide in r²SCAN is typically 25 to 35% too narrow, by our tests."], "caution": "The crystal's structure or ground state is in some doubt; see the notes after the results.", "values": {"r²SCAN_gap_without_the_coupling_eV": 8.09, "r²SCAN_gap_with_the_coupling_eV": 8.08, "valence_top_at": "Γ", "conduction_bottom_at": "Γ", "valence_split_off_energy_eV": 0.033, "valence_spin_splitting_meV": 0, "valence_spin_splitting_coefficient_α_eV_Å": 0, "conduction_spin_splitting_meV": 0, "conduction_spin_splitting_coefficient_α_eV_Å": 0}, "structure": {"cell": {"a": 8.885}, "sites": [["Cs", "8c", 0.25, 0.25, 0.25], ["Si", "4a", 0, 0, 0], ["F", "24e", 0.1913, 0, 0]], "relaxed_in": "r²SCAN", "starting_structure": "a measured one from the Crystallography Open Database"}, "ground_state": {"method": "r²SCAN", "program": "our DFT code", "energy_above_hull_meV_per_atom": 0, "magnetic_order": "none"}, "notes_on_the_results": {"notes": ["Without the coupling, the valence edge at Γ is a threefold level. With it, the edge there is fourfold, counting spins, and a twofold level lies 33 meV lower, which is the split-off energy.", "Without the coupling, the conduction edge isn't a threefold level that lies clear of the other bands, so it gets no split-off energy.", "The remaining notes are on the crystal's structure and ground state.", "Only estimates put some other structures of this formula higher, so one may still be lower. They rest partly on a stored DFT result in VASP's r²SCAN, shifted by a fit to the scale of our DFT code's r²SCAN, and partly on a structure that a learned potential relaxed, and DFT didn't."]}, "run_times": {"this_property": ["Our DFT code, r²SCAN+SOC single point with band energies (9 atoms, 4×4×4 k-mesh, with a search for the band edges over many further k-points): 6 s on 16 vCPUs (AMD EPYC)."]}}